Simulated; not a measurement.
{"formula": "Th(NO3)2(OH)2·2H2O", "space_group": "C2/c", "property": "quasiparticle band gap", "method": {"name": "G₀W₀ from r²SCAN with the DFT code's correction for the incomplete basis and the self-energy's off-diagonal terms, without phonons or spin–orbit coupling, but for the values that name the coupling", "program": "The DFT code, with the basis correction and the off-diagonal terms from", "known_error": "In our tests on 3 compounds of La or Th, G₀W₀ from r²SCAN with the basis correction and the off-diagonal terms missed 3 measured band gaps by 0.4 eV on average (by 7% in the median) and by 0.6 at worst, and was always too wide. Spin–orbit coupling was included in those tests."}, "notes": ["For the gap with spin–orbit coupling, each band edge is moved as the coupling moves it in r²SCAN.", "Excitons absorb light below this gap: by some tens of meV in a covalent semiconductor, by up to several tenths of an eV in an oxide, and by 1 to 4 eV where molecular ions or separate groups, such as NO₂⁻ or VO₄³⁻, hold them.", "Coordinates of k are in the reciprocal axes of the conventional cell."], "caution": "Some of these results are doubtful; see the notes after them.", "values": {"band_gap_eV": 7.26, "gap_type": "indirect, but nearly direct", "valence_top_at": "Γ", "conduction_bottom_at": "zone-boundary point k = (1, 0, 0)", "least_direct_gap_eV": 7.28, "least_direct_gap_at": "zone-boundary point k = (1, 0, 0)", "numerical_error_eV": 0.29, "quasiparticle_weight_at_valence_top": 0.79, "quasiparticle_weight_at_conduction_bottom": 0.81, "gap_between_the_same_states_in_r²SCAN_eV": 4.15, "gap_between_the_same_states_with_bare_exchange_eV": 14.8, "band_gap_with_spin_orbit_eV": 7.24, "least_direct_gap_with_spin_orbit_eV": 7.28}, "structure": {"cell": {"a": 13.935, "b": 9.021, "c": 5.808, "beta": 102.33}, "sites": [["Th", "4e", 0, 0.1494, 0.25], ["N", "8f", 0.1689, 0.3697, 0.159], ["H", "8f", 0.0799, 0.3903, 0.6239], ["H", "8f", 0.1496, 0.0636, 0.9675], ["H", "8f", 0.1642, 0.274, 0.6594], ["O", "8f", 0.0784, 0.4013, 0.1364], ["O", "8f", 0.0862, 0.032, 0.9929], ["O", "8f", 0.0927, 0.2839, 0.6224], ["O", "8f", 0.1973, 0.247, 0.2516], ["O", "8f", 0.2245, 0.4569, 0.0914]], "relaxed_in": "r²SCAN+rVV10", "starting_structure": "a measured one from the Crystallography Open Database"}, "ground_state": {"method": "r²SCAN+rVV10", "program": "dft", "energy_above_hull_meV_per_atom": 0, "band_gap_eV": 4.14, "band_gap_with_spin_orbit_eV": 4.13, "magnetic_order": "none"}, "notes_on_the_results": {"notes": ["G₀W₀ starts from r²SCAN without rVV10, whose gap on this structure is 4.15 eV.", "Other k-points, in another valley or along a flat band, lie so near an edge in energy that whether the gap is direct is too close to tell. Taken at face value, the valence band is about as high at the zone-boundary point k = (0.5, 0.5, 0) as at Γ, and the conduction band is 0.04 eV higher at a point near k = (0.52, 0.14, 0.14) than at the zone-boundary point k = (1, 0, 0).", "In r²SCAN+rVV10 the valence-band top is at the zone-boundary point k = (0.5, 0.5, 0), where G₀W₀'s band is too near its own top to tell which is higher.", "On 18 k-points, with the screening and the empty bands cut off at 100 eV, G₀W₀'s gap is an unconverged 7.34 eV between the two states that form the edges with the basis correction, but before the bands mix. Extrapolating the mesh, from 9 and 18 points, changes that by −0.01 eV. The DFT code's own correction for the incomplete basis, taken from two further runs on that finer mesh, one without it and one with it and with the program's own choice of bands and screening cutoff, changes it by −0.04 eV. The self-energy's off-diagonal terms, which let the bands mix, are from one more run on that mesh, with more bands, and change the gap by −0.04 eV. An edge lies between the mesh's points, where the correction is interpolated. The numerical error is about ±0.29 eV, mostly from the basis. The basis's share of that error isn't measured for this crystal, but is taken as 40% of the correction, and at least 0.25 eV. That of the mixing is taken as 2% of the gap.", "r²SCAN can mix the empty f levels of Th with the d levels, which the off-diagonal terms can undo. For Th the effect of those terms is less sure, and may be overstated.", "The weights Z, the gaps between the same states and any remark on the bands' order are for the states before they mix.", "The compact f levels of Th converge very slowly with the basis in GW, so where they form a band edge, the gap rests on the DFT code's correction for that basis, and may be off by a few tenths of an eV.", "Spin–orbit coupling changes r²SCAN's gap by under 0.02 eV.", "The quasiparticle equation is linearised, but for the off-diagonal terms' effect, which is the difference between its roots with and without them. The weights Z are from the runs without the basis correction.", "The DFT code gives the quasiparticle levels and their correction for the basis, and our own scripts extrapolate them in k-points and interpolate them onto a denser mesh of k-points."]}, "run_times": {"this_property": ["G₀W₀@r²SCAN quasiparticle energies with their ground state, 2 runs (38 atoms, 898 bands, 100 eV screening cutoff): 23 s (9 k-points) and 70 s (18 k-points) on 16 vCPUs (Intel Xeon).", "r²SCAN+rVV10 single point with band energies, 2 runs (38 atoms, 32 k-points): 6 s (bands at 8 k-points) and 6 s (bands at 1 k-point) on 16 vCPUs (Intel Xeon).", "G₀W₀@r²SCAN quasiparticle energies without the basis correction, with their ground state (38 atoms, 18 k-points, 898 bands, 100 eV screening cutoff): 2.3 min on 4 vCPUs (Intel Xeon).", "G₀W₀@r²SCAN quasiparticle energies with the basis correction, with their ground state (38 atoms, 18 k-points, 570 bands, 100 eV screening cutoff): 1.9 min on 4 vCPUs (Intel Xeon).", "G₀W₀@r²SCAN quasiparticle energies with the basis correction and off-diagonal terms, with their ground state (38 atoms, 18 k-points, 815 bands, 100 eV screening cutoff): 15 min on 4 vCPUs (Intel Xeon).", "r²SCAN single point (38 atoms, 32 k-points): 16 s on 4 vCPUs (AMD EPYC).", "r²SCAN single point (38 atoms, 112 k-points): 15 s on 16 vCPUs (AMD EPYC).", "r²SCAN single point with band energies, 3 runs (38 atoms, 32 k-points): from 8 s (bands at 15 k-points) to 16 s (bands at 78 k-points) on 16 vCPUs (AMD EPYC), summing to 38 s.", "r²SCAN+SOC single point with band energies (38 atoms, 32 k-points, with a search for the band edges over many further k-points): 30 s on 16 vCPUs (Intel Xeon).", "r²SCAN single point with band energies (38 atoms, 32 k-points, bands at 1 k-point): 24 s on 4 vCPUs (Intel Xeon).", "Together these used 2.2 vCPU-hours."]}}